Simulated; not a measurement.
{"formula": "Ca2Ni3Pt", "space_group": "R-3m", "property": "magnetic moments under pressure", "method": {"name": "r²SCAN, from cells of slightly less and more volume with the shape and atoms relaxed, at 0 K", "program": "dft", "known_error": "In our tests of r²SCAN on three strongly magnetic metals, the net moment's fall with pressure was within 12% of the measured one in two of them, but three times too small in YFe₂, and in 29 crystals whose d ln m/d ln V was 1 or more, another meta-GGA found no magnetic order in half, and typically differed by a factor of two in the rest."}, "notes": ["The values leave out spin–orbit coupling."], "caution": "The crystal's structure or ground state is in some doubt; see the notes after the results.", "values": {"log_moment_slope_with_log_volume": 5.91, "hydrostatic_bulk_modulus_GPa": 111}, "structure": {"cell": {"a": 5.074, "c": 12.868}, "sites": [["Ca", "6c", 0, 0, 0.3766], ["Ni", "9d", 0.5, 0, 0.5], ["Pt", "3a", 0, 0, 0]], "relaxed_in": "r²SCAN", "starting_structure": "a calculated one from the Alexandria database"}, "ground_state": {"method": "r²SCAN", "program": "dft", "energy_above_hull_meV_per_atom": 10, "magnetic_order": "ferromagnetic", "kind_of_order_is_decided_in_this_method": false}, "notes_on_the_results": {"notes": ["With 2% less and more volume (steps of 0.02 in ln V), and the shape and atoms relaxed, in the same magnetic order, the pressure changes by +2.33 and −2.13 GPa, which is a bulk modulus of 111 GPa. Each 1% of volume changes a by 0.35% and c by 0.30%.", "The integral of the spin density's size, which is 0.19 μB per atom, changes by −13.26% when squeezed and by +10.36% when stretched, so d ln m/d ln V is 5.91. The net moment changes by −0.097 and +0.075 μB per formula unit.", "The remaining notes are on the crystal's structure and ground state.", "The magnetic order is undecided, since the lowest states are too close to rank with confidence. DFT often gives a metal weak moments that the real one lacks, so this one's may not be real."]}, "run_times": {"this_property": ["r²SCAN relaxation in a fixed cell, 5 runs (6 atoms, 1,024 k-points, spin-polarised): from 11 s (1 step) to 19 s (3 steps) on 16 vCPUs (AMD EPYC), summing to 75 s."]}}